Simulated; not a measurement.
{"formula": "GeO2", "space_group": "P4_2/mnm", "property": "a first look at the mean thermal expansion and, from orthorhombic up, each axis's", "method": {"name": "quasi-harmonic phonons in a learned potential, starting from the crystal as relaxed in r²SCAN", "program": "the learned potential PET-MAD", "settings": {"potential": "PET-MAD"}, "run_in": "PET-MAD", "by_quantity": ["bulk modulus: PET-MAD, Reuss's bound at 300 K, on a structure that the potential relaxed and DFT didn't", "Grüneisen parameter: PET-MAD, quasi-harmonic to first order, on a structure that the potential relaxed and DFT didn't, at 300 K", "heat capacity: PET-MAD, quasi-harmonic to first order, at constant pressure, on a structure that the potential relaxed and DFT didn't, at 300 K", "linear thermal expansion: PET-MAD, quasi-harmonic to first order, on a structure that the potential relaxed and DFT didn't, at 300 K; a mean over directions", "mean linear thermal expansion: PET-MAD, quasi-harmonic to first order, on a structure that the potential relaxed and DFT didn't; a mean over directions"], "in_general": "The potential, not DFT, relaxes the crystal, whose phonons are calculated with it pulled and pushed. Grüneisen's relation gives the expansion, at the volume of 0 K. A potential's phonons can change erratically with strain. Which axis expands most is often wrong. The potential gives the forces and stresses. Our own scripts relax the crystal and take its compliance and force constants by finite differences, phonopy interpolates those, and the scripts sum over the modes.", "caveats": ["This first-order formula was chosen here over the full quasi-harmonic one because it matched measured expansions better, and this crystal may have been among those compared."]}, "caution": "Some of these results are doubtful; see the notes after them.", "values": {"mean_linear_thermal_expansion_at_300_K_by_a_learned_potential_in_10⁻⁶/K": 5.9, "mean_linear_thermal_expansion_from_300_to_1000_K_by_a_learned_potential_in_10⁻⁶/K": 7.7, "mean_Grüneisen_parameter_at_300_K_by_a_learned_potential": 1.3, "thermal_pressure_coefficient_at_300_K_by_a_learned_potential_in_MPa/K": 3.93, "Reuss_bulk_modulus_at_300_K_by_a_learned_potential_in_GPa": "217.8 (and 231.6 at 0 K without vibrations)", "heat_capacity_at_constant_pressure_at_300_K_by_a_learned_potential_in_J/(K·mol_of_atoms)": 17.2, "thermal_expansion_along_a_at_300_K_by_a_learned_potential_in_10⁻⁶/K": 7.8, "thermal_expansion_along_b_at_300_K_by_a_learned_potential_in_10⁻⁶/K": 7.8, "thermal_expansion_along_c_at_300_K_by_a_learned_potential_in_10⁻⁶/K": 2.2}, "structure": {"cell": {"a": 4.411, "c": 2.87}, "sites": [["Ge", "2a", 0, 0, 0], ["O", "4f", 0.306, 0.306, 0]], "relaxed_in": "r²SCAN", "starting_structure": "a measured one from the Crystallography Open Database"}, "notes_on_the_results": {"notes": ["Thermal expansion, quasi-harmonic to first order, in the learned potential PET-MAD, which learned r²SCAN. The potential itself relaxed the crystal, to 9.31 Å³ per atom, and every value here is for that structure, which DFT didn't relax. The phonons are on a dense mesh, with the crystal pulled and pushed a little. The axes are those of its cell in P4_2/mnm, with a = 4.41 and c = 2.87 Å. The values along them are very unsure: the length of our pulls alone can part two equivalent directions by 10 × 10⁻⁶/K, as it did when hcp Zr was treated as orthorhombic. It leaves out electrons, spins, defects, melting and other changes of phase, and any anharmonicity beyond the modes' shift with strain.", "At 300 K the mean linear coefficient is 5.9 × 10⁻⁶/K: 7.8 across c and 2.2 along c. The mean coefficient is 1.7 at 100 K, 4.2 at 200 K, 6.9 at 400 K, 7.5 at 500 K, 8.1 at 700 K, 8.4 at 1000 K and 8.6 at 1300 K, and averages 7.7 from 300 to 1000 K. The modes and the stiffness are kept as at 0 K, so a real crystal's coefficient usually rises further when hot.", "At 300 K the coefficient is the mean Grüneisen parameter, 1.30, times the heat capacity, 3.02 J/(K cm³), over three times the bulk modulus, 221.3 GPa by Reuss's bound, all at the volume that zero-point motion gives at 0 K. The first two multiply to the thermal pressure coefficient, by which the pressure rises at fixed volume: 3.93 MPa/K.", "The lowest third of the modes, at 225 cm⁻¹ on average and with 68% of their kinetic energy on Ge, have a Grüneisen parameter of 1.33, and add 2.7 × 10⁻⁶/K to the mean coefficient. For the middle third (424 cm⁻¹, 73% on O) those are 1.20 and 1.9, and for the highest (689 cm⁻¹, 95% on O) 1.40 and 1.4.", "If the cell were held, the thermal pressure would grow by 3.96 across c and 3.74 along c, in MPa/K. The compliances that turn that into strain, at the volume of 0 K, are S₁₁ + S₁₂ = 2.75, S₁₃ = −0.82 and S₃₃ = 2.32 per TPa.", "Zero-point motion changes the static crystal's volume by +0.85%, and warming to 300 K by a further +0.26%. That takes the bulk modulus from the static crystal's 231.6 GPa to 217.8. The heat capacity at 300 K is 17.1 J/(K·mol of atoms) at constant volume, and 17.2 at constant pressure."], "on_the_method": {"caveats": ["The phonons are on a dense mesh, with the crystal pulled and pushed a little. The axes are those of its cell in P4_2/mnm, with a = 4.41 and c = 2.87 Å. The values along them are very unsure: the length of our pulls alone can part two equivalent directions by 10 × 10⁻⁶/K, as it did when hcp Zr was treated as orthorhombic. It leaves out electrons, spins, defects, melting and other changes of phase, and any anharmonicity beyond the modes' shift with strain."]}}, "run_times": {"this_calculation": ["The learned potential PET-MAD, relaxation (6 atoms): 10 s on 4 vCPUs (AMD EPYC).", "The learned potential PET-MAD, relaxation, and quasi-harmonic phonons in supercells (6-atom unit cell): 92 s on 4 vCPUs (AMD EPYC).", "Together these used 6.8 vCPU-minutes."]}}